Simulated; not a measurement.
{"formula": "Cs2PdBr2F4", "space_group": "I4/mmm", "property": "band gap", "method": {"name": "HSE06, without phonons or spin–orbit coupling, but for the values that name the coupling", "program": "dft", "known_error": "We have no test on such crystals, and in our tests on nine compounds of Pd, Pt or Ir without moments, none an oxide, fluoride or chloride, HSE06 missed the measured gap by 0.3 eV on average, either way."}, "notes": ["The change that spin–orbit coupling makes to the gap is from HSE06 made self-consistent with it.", "Coordinates of k are in the reciprocal axes of the conventional cell."], "values": {"band_gap_eV": 1.62, "gap_type": "indirect", "valence_top_at": "Γ", "conduction_bottom_at": "zone-boundary point k = (0, 0, 1)", "least_direct_gap_eV": 1.76, "least_direct_gap_at": "zone-boundary point k = (0, 0, 1)", "band_gap_with_spin_orbit_eV": 1.57, "least_direct_gap_with_spin_orbit_eV": 1.64}, "structure": {"cell": {"a": 7.11, "c": 8.083}, "sites": [["Cs", "4d", 0, 0.5, 0.25], ["Pd", "2a", 0, 0, 0], ["Br", "4e", 0, 0, 0.3056], ["F", "8h", 0.1927, 0.1927, 0]], "relaxed_in": "r²SCAN+rVV10", "starting_structure": "a calculated one from the Alexandria database"}, "ground_state": {"method": "r²SCAN+rVV10", "program": "dft", "energy_above_hull_meV_per_atom": 33, "band_gap_eV": 1.0, "magnetic_order": "none"}, "run_times": {"this_property": ["HSE06 single point with band energies (9 atoms, 5×5×5 k-mesh, bands at 3 k-points): 13 s on 16 vCPUs (Intel Xeon).", "r²SCAN+SOC single point with band energies (9 atoms, 3×3×3 k-mesh, with a search for the band edges over many further k-points): 5 s on 16 vCPUs (Intel Xeon).", "HSE06 single point (9 atoms, 4×4×4 k-mesh): 24 s on 16 vCPUs (Intel Xeon).", "HSE06+SOC single point (9 atoms, 4×4×4 k-mesh): 99 s on 16 vCPUs (Intel Xeon).", "r²SCAN single point, 2 runs (9 atoms): 6 s (75 k-points) and 9 s (192 k-points) on 4 vCPUs (Intel Xeon).", "r²SCAN single point with band energies, 2 runs (9 atoms, 75 k-points): 5 s (bands at 6 k-points) and 7 s (bands at 36 k-points) on 4 vCPUs (Intel Xeon).", "Together these used 39 vCPU-minutes."]}}